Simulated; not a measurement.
{"formula": "Ca3Pd4Zn2", "space_group": "C2/m", "property": "electric field gradients and quadrupole couplings", "method": {"name": "r²SCAN", "program": "our DFT code", "known_error": "In our tests on 74 crystals, 83 quadrupole couplings of various elements lay typically 10% from the measured ones, and within 25% four times in five, though small ones can be far off."}, "notes": ["The gradients are for atoms at rest. Vzz is the tensor's principal value of largest size. A coupling is the size of eQVzz/h, for the isotope's tabulated quadrupole moment Q (Stone, IAEA, INDC(NDS)-0833, 2021). A site's number counts its element's sites in the structure's order."], "caution": "Some of these results are doubtful; see the notes after them.", "structure": {"cell": {"a": 10.273, "b": 4.293, "c": 8.586, "beta": 99.28}, "sites": [["Ca", "2a", 0, 0, 0], ["Ca", "4i", 0.3784, 0, 0.6171], ["Pd", "4i", 0.0909, 0, 0.6363], ["Pd", "4i", 0.2751, 0, 0.9123], ["Zn", "4i", 0.3173, 0, 0.2212]], "relaxed_in": "r²SCAN", "starting_structure": "a calculated one from the Alexandria database"}, "values": {"sites": {"Ca1": {"Vzz_1e21_V_per_m2": -2.95, "asymmetry": 0.55, "isotope": "43Ca", "quadrupole_coupling_size_MHz": 2.91, "highest_NQR_line_MHz": 0.604}, "Ca2": {"Vzz_1e21_V_per_m2": -2.36, "asymmetry": 0.52, "isotope": "43Ca", "quadrupole_coupling_size_MHz": 2.32, "highest_NQR_line_MHz": 0.484}, "Pd1": {"Vzz_1e21_V_per_m2": -10.4, "asymmetry": 0.81, "isotope": "105Pd", "quadrupole_coupling_size_MHz": 166, "highest_NQR_line_MHz": 45.4}, "Pd2": {"Vzz_1e21_V_per_m2": 7.78, "asymmetry": 0.07, "isotope": "105Pd", "quadrupole_coupling_size_MHz": 124, "highest_NQR_line_MHz": 37.2}, "Zn": {"Vzz_1e21_V_per_m2": 7.08, "asymmetry": 0.56, "Vzz_axis": "at 83° to its shortest bond (to Pd)", "isotope": "67Zn", "quadrupole_coupling_size_MHz": 20.9, "highest_NQR_line_MHz": 5.94}}}, "ground_state": {"method": "r²SCAN", "program": "our DFT code", "energy_above_hull_meV_per_atom": 37, "magnetic_order": "none"}, "notes_on_the_results": {"notes": ["The gradient at Pd1 and Pd2 is what is left of large parts that cancel. In our repeats of gradients over 0.3 × 10²¹ V/m² that passed our other checks, our DFT code's and VASP's sizes differed by over a quarter at 3 of 36 sites of Pd and 12 of 55 of Pt.", "At Ca1, Ca2, Pd1 and Pd2, a coarser mesh of k-points may change the gradient by up to a quarter, or by 0.04 × 10²¹ V/m² where it is small.", "Where the asymmetry is near 1, Vzz's sign and axis say little."]}, "run_times": {"this_property": ["Our DFT code, r²SCAN single point with electric field gradients, 2 runs (9 atoms): 27 s (1,176 k-points) and 41 s (2,430 k-points) on 16 vCPUs (AMD EPYC)."]}}